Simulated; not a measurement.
{"material": "amorphous Ta₀.₈Sn₀.₂O₂.₄ on monolayer WSe₂", "family": "amorphous insulators on monolayer channels", "design": {"channel": "WSe2", "host": "Ta", "guest": "Sn", "share": 0.2, "nitrogen": 0}, "what": "one periodic stack of amorphous Ta₀.₈Sn₀.₂O₂.₄ and monolayer WSe₂, with two interfaces", "formula": "Sn7Ta28W12H8O88Se24", "method": "A stack is periodic, with one perfect trigonal prismatic sheet of 12 formula units between the two faces of a film of the insulator. The film was melted and quenched alone by the learned potential PET-MAD, with every mass set to 25 u, and four hydrogens on each face, which extra anions balance (two H₂O in an oxide). Restraints kept it within 21 Å, the anions apart, and each hydrogen on an anion near its face. That potential, with D3's dispersion, laid the sheet on the film and set the stack's height. Then r²SCAN+rVV10 relaxed its atoms for up to about eight steps at Γ, and r²SCAN at one other k-point lined up the sheet and the film's middle by the potentials at their atoms. The insulator's edges are medians over 6 cells of the glass alone, which PET-MAD quenched and r²SCAN relaxed. They are from PBE0 with 1/ε∞ of exact exchange, in one snapshot of PET-MAD's zero-point and 300 K vibrations. The sheet is cut from the 2H crystal, as r²SCAN+rVV10 relaxes that. Its edges are the free sheet's in HSE06, each moved as spin–orbit coupling moves r²SCAN's. The code is our DFT code, but for the crystal, the spin–orbit shifts and the glass's ε∞, which are VASP's.", "check_against_measurements": {"summary": "This method failed its check, against 20 barriers for holes by photoemission on MoS₂ and WS₂ of one or more layers. A change of insulator was 1.31 eV off (root mean square), where 0.5 was allowed and predicting no change gives 1.28. The values were 1.0 eV off, and the worst, one each of TiO₂ and ZnO, 2.5 eV. Three changes of channel on silica were 0.95 eV off, against 0.57. Six conduction edges by internal photoemission were from 0.4 eV too low to 1.4 eV too high. These figures are from before hydrogen was tethered to the anions in the melt. The channel's gap, which the barrier for electrons subtracts, is unchecked, as are the density, the permittivity and the bonds.", "properties": {}}, "caveats": ["The barriers rest on the dipoles of the film's faces, which the potential and the assumed amount of hydrogen set, and the standard errors leave that out. The potential feels no long-range field, and nothing keeps a film unpolarised. So a stack's barriers are for the film's middle, between faces whose own can differ by 2 eV. An insulator that is grown on a sheet may meet it quite differently, and its screening of the sheet's gap isn't included.", "A stack has a gap if r²SCAN gives it over 0.3 eV at its one k-point. The others are averaged in, and the mean is unsound if they are the majority.", "By our own rule, a cell is partly crystallised if its cations' strongest Bragg peak is over half a perfect crystal's. Glassy ones have 0.15 to 0.4 of it, and some lie between.", "The hybrid's gaps of these glasses can miss those of real films by about 2 eV either way. Silica's is 9.9 eV against a measured 8.9 (Afanas'ev and Stesmans, 2000).", "The quick quench leaves defects in some films, such as molecules of water, or silicon with under four anions."], "this_stack": {"electron_barrier_ev": 0.069, "hole_barrier_ev": 3.692, "r2scan_gap_at_one_k_point_ev": 1.438}, "mean_of_all_stacks": {"electron_barrier_ev": 0.454, "hole_barrier_ev": 3.307, "percent_with_a_gap": 93.75}, "partly_crystallised": false, "strongest_bragg_peak_of_the_cations": 0.316, "closest_pair_across_without_hydrogen": {"atoms": "Se–O", "angstrom": 2.89}, "hydrogens_on_no_anion": 0, "oxygens_with_two_or_more_hydrogens": 2, "quench_ps": 14.7, "structure_from_learned_potential": {"lattice_angstrom": [[11.424, 0.0, 0.0], [-5.712, 9.894, 0.0], [0.0, 0.0, 24.05]], "sites_fractional": [["W", 0.1633, 0.6842, 0.0717], ["Se", 0.8299, 0.351, 0.0021], ["Se", 0.8303, 0.3546, 0.1389], ["W", 0.3293, 0.0168, 0.0717], ["Se", 0.9978, 0.6853, 0.0018], ["Se", 0.9963, 0.6833, 0.1409], ["W", 0.1632, 0.183, 0.071], ["Se", 0.8296, 0.8494, 0.0038], ["Se", 0.8302, 0.8505, 0.1417], ["W", 0.329, 0.5161, 0.072], ["Se", 0.9956, 0.1834, 0.0029], ["Se", 0.9976, 0.185, 0.1403], ["W", 0.4964, 0.8508, 0.0723], ["Se", 0.1639, 0.5176, 0.0024], ["Se", 0.1633, 0.5174, 0.141], ["W", 0.4959, 0.3503, 0.0715], ["Se", 0.1626, 0.0159, 0.0023], ["Se", 0.1635, 0.0177, 0.1408], ["W", 0.6639, 0.6835, 0.0726], ["Se", 0.3295, 0.3506, 0.0022], ["Se", 0.3286, 0.3487, 0.1401], ["W", 0.83, 0.0167, 0.0724], ["Se", 0.4968, 0.6833, 0.0039], ["Se", 0.4957, 0.683, 0.1413], ["W", 0.6633, 0.1851, 0.0718], ["Se", 0.3307, 0.8506, 0.0027], ["Se", 0.3297, 0.8506, 0.1411], ["W", 0.8301, 0.5194, 0.0706], ["Se", 0.4964, 0.1836, 0.0024], ["Se", 0.4964, 0.1842, 0.1408], ["W", 0.9967, 0.8501, 0.0721], ["Se", 0.6622, 0.5179, 0.0023], ["Se", 0.6625, 0.5161, 0.141], ["W", 0.997, 0.3521, 0.0713], ["Se", 0.6644, 0.0183, 0.0039], ["Se", 0.6631, 0.0179, 0.1409], ["O", 0.445, 0.8261, 0.7357], ["O", 0.1773, 0.7574, 0.734], ["O", 0.8916, 0.7755, 0.3077], ["O", 0.8007, 0.2141, 0.2364], ["O", 0.7299, 0.9467, 0.5541], ["Ta", 0.745, 0.3726, 0.4611], ["O", 0.5939, 0.862, 0.8896], ["Sn", 0.8333, 0.5937, 0.3383], ["O", 0.0858, 0.4988, 0.4169], ["O", 0.0527, 0.7385, 0.8426], ["O", 0.0646, 0.8341, 0.4224], ["Ta", 0.2908, 0.2158, 0.3808], ["O", 0.3522, 0.3848, 0.5932], ["Ta", 0.9403, 0.2683, 0.6489], ["O", 0.3943, 0.2324, 0.319], ["Ta", 0.5797, 0.661, 0.6432], ["Ta", 0.5405, 0.5516, 0.7728], ["Sn", 0.0257, 0.972, 0.4563], ["O", 0.7896, 0.4351, 0.2945], ["Ta", 0.4071, 0.304, 0.6587], ["O", 0.3933, 0.0199, 0.6943], ["Ta", 0.7673, 0.0163, 0.4009], ["O", 0.6932, 0.6831, 0.7163], ["Ta", 0.2635, 0.5093, 0.5857], ["Ta", 0.9664, 0.5393, 0.5695], ["O", 0.1076, 0.0539, 0.3736], ["O", 0.5839, 0.1541, 0.2979], ["Ta", 0.3492, 0.9994, 0.5967], ["O", 0.5595, 0.0633, 0.6002], ["O", 0.2631, 0.5764, 0.3376], ["Ta", 0.8914, 0.027, 0.8275], ["O", 0.3656, 0.8395, 0.6165], ["Sn", 0.9809, 0.2667, 0.4925], ["O", 0.7489, 0.2917, 0.3939], ["O", 0.082, 0.1375, 0.8068], ["O", 0.7821, 0.1176, 0.4658], ["O", 0.9879, 0.0921, 0.5074], ["O", 0.8842, 0.1907, 0.5693], ["O", 0.3969, 0.8856, 0.3287], ["O", 0.3551, 0.7778, 0.8476], ["O", 0.1204, 0.3589, 0.6374], ["O", 0.6773, 0.5756, 0.8246], ["O", 0.8119, 0.5444, 0.5293], ["O", 0.171, 0.3604, 0.5256], ["O", 0.5166, 0.7303, 0.2983], ["O", 0.8557, 0.9202, 0.4125], ["O", 0.8743, 0.5553, 0.4183], ["Ta", 0.5554, 0.5401, 0.4227], ["O", 0.8522, 0.9937, 0.8988], ["Ta", 0.1925, 0.92, 0.7132], ["O", 0.1369, 0.5699, 0.5931], ["O", 0.2828, 0.7554, 0.4225], ["O", 0.3797, 0.3945, 0.7949], ["O", 0.882, 0.3905, 0.6182], ["Ta", 0.7658, 0.6828, 0.5459], ["O", 0.7301, 0.31, 0.7706], ["O", 0.1844, 0.9301, 0.6323], ["O", 0.5519, 0.2881, 0.6838], ["O", 0.0924, 0.4962, 0.8064], ["O", 0.9827, 0.3619, 0.3107], ["O", 0.8764, 0.6069, 0.7422], ["O", 0.8924, 0.0821, 0.6564], ["O", 0.6593, 0.2258, 0.5108], ["Sn", 0.3178, 0.7838, 0.5049], ["O", 0.222, 0.1337, 0.47], ["Ta", 0.4145, 0.74, 0.3604], ["O", 0.864, 0.4805, 0.8431], ["O", 0.5132, 0.9256, 0.4991], ["O", 0.0249, 0.2516, 0.4144], ["O", 0.3419, 0.6329, 0.5273], ["O", 0.4113, 0.4838, 0.2445], ["Ta", 0.7726, 0.2629, 0.3101], ["O", 0.5927, 0.6682, 0.5658], ["Ta", 0.5269, 0.8703, 0.8071], ["Ta", 0.5648, 0.1758, 0.745], ["O", 0.3828, 0.3743, 0.4249], ["Ta", 0.6578, 0.0603, 0.5347], ["O", 0.0573, 0.6873, 0.3434], ["Ta", 0.0767, 0.6554, 0.4233], ["Ta", 0.859, 0.7035, 0.676], ["O", 0.2082, 0.0027, 0.7817], ["O", 0.6197, 0.8419, 0.6558], ["Ta", 0.8686, 0.635, 0.8171], ["O", 0.5006, 0.6755, 0.7953], ["O", 0.4482, 0.2078, 0.7895], ["Ta", 0.9079, 0.3557, 0.797], ["O", 0.7007, 0.5777, 0.624], ["Ta", 0.1175, 0.3951, 0.359], ["O", 0.1, 0.1, 0.5975], ["O", 0.0015, 0.8641, 0.7056], ["O", 0.6475, 0.0894, 0.7003], ["O", 0.3544, 0.0716, 0.3945], ["O", 0.9226, 0.4077, 0.5036], ["O", 0.8879, 0.2039, 0.8314], ["Ta", 0.5165, 0.9232, 0.6686], ["Sn", 0.0765, 0.8793, 0.337], ["O", 0.9392, 0.3176, 0.7244], ["O", 0.3789, 0.1846, 0.592], ["Sn", 0.2321, 0.2212, 0.5423], ["O", 0.2749, 0.2019, 0.7081], ["Ta", 0.9086, 0.0083, 0.5858], ["O", 0.3923, 0.611, 0.6404], ["O", 0.4788, 0.4833, 0.6929], ["O", 0.2935, 0.9413, 0.5259], ["O", 0.8292, 0.8215, 0.6204], ["O", 0.605, 0.4048, 0.4538], ["O", 0.5435, 0.0396, 0.8034], ["O", 0.9222, 0.8533, 0.5267], ["O", 0.7196, 0.9368, 0.7932], ["O", 0.2883, 0.1851, 0.8783], ["Ta", 0.2722, 0.1957, 0.8], ["O", 0.9564, 0.6626, 0.622], ["Ta", 0.4003, 0.054, 0.3231], ["O", 0.2304, 0.9683, 0.285], ["O", 0.6902, 0.6594, 0.4743], ["O", 0.5908, 0.8921, 0.3925], ["O", 0.466, 0.6388, 0.4125], ["O", 0.8022, 0.1121, 0.3359], ["O", 0.6471, 0.5615, 0.3573], ["O", 0.0989, 0.6764, 0.505], ["O", 0.2144, 0.3078, 0.3378], ["Sn", 0.183, 0.6925, 0.81], ["O", 0.913, 0.8512, 0.8181], ["H", 0.8905, 0.2288, 0.2312], ["H", 0.3694, 0.4103, 0.2707], ["H", 0.6128, 0.7872, 0.2952], ["H", 0.4452, 0.5662, 0.2662], ["H", 0.5377, 0.7994, 0.9183], ["H", 0.0111, 0.8916, 0.8155], ["H", 0.6939, 0.9067, 0.8992], ["H", 0.3696, 0.1927, 0.8936]]}, "structure_after_r2scan": {"lattice_angstrom": [[11.424, 0.0, 0.0], [-5.712, 9.894, 0.0], [0.0, 0.0, 24.05]], "sites_fractional": [["W", 0.1206, 0.6885, 0.0702], ["Se", 0.7864, 0.3551, 0.0003], ["Se", 0.7872, 0.3583, 0.1391], ["W", 0.2857, 0.0208, 0.0705], ["Se", 0.9542, 0.6897, 0.0005], ["Se", 0.9533, 0.6879, 0.1396], ["W", 0.1219, 0.1882, 0.0695], ["Se", 0.7849, 0.8522, 0.0029], ["Se", 0.7869, 0.8549, 0.1408], ["W", 0.285, 0.5202, 0.0706], ["Se", 0.9528, 0.1883, 0.0011], ["Se", 0.9565, 0.189, 0.1381], ["W", 0.4533, 0.8561, 0.0709], ["Se", 0.12, 0.5218, 0.0005], ["Se", 0.1193, 0.5215, 0.1401], ["W", 0.4534, 0.3562, 0.0707], ["Se", 0.1196, 0.0204, 0.0004], ["Se", 0.1204, 0.0222, 0.1401], ["W", 0.6196, 0.6867, 0.0718], ["Se", 0.2873, 0.3556, 0.0005], ["Se", 0.286, 0.3541, 0.14], ["W", 0.7858, 0.021, 0.0709], ["Se", 0.4533, 0.6881, 0.0025], ["Se", 0.4517, 0.6874, 0.1405], ["W", 0.6209, 0.1894, 0.0708], ["Se", 0.2872, 0.8554, 0.0008], ["Se", 0.2862, 0.8549, 0.1403], ["W", 0.7866, 0.5225, 0.0694], ["Se", 0.4535, 0.1887, 0.0017], ["Se", 0.453, 0.1885, 0.1401], ["W", 0.9539, 0.8554, 0.0708], ["Se", 0.6191, 0.5223, 0.0007], ["Se", 0.6215, 0.5207, 0.1403], ["W", 0.9533, 0.3563, 0.07], ["Se", 0.6205, 0.0233, 0.0017], ["Se", 0.6197, 0.0222, 0.1405], ["O", 0.4601, 0.8277, 0.7373], ["O", 0.1923, 0.7569, 0.7354], ["O", 0.902, 0.774, 0.3102], ["O", 0.8026, 0.2148, 0.2353], ["O", 0.742, 0.9445, 0.5538], ["Ta", 0.7562, 0.3701, 0.461], ["O", 0.6083, 0.8587, 0.8902], ["Sn", 0.8412, 0.5915, 0.3388], ["O", 0.095, 0.4953, 0.4169], ["O", 0.0671, 0.7415, 0.8419], ["O", 0.0716, 0.8305, 0.4237], ["Ta", 0.2992, 0.2134, 0.3835], ["O", 0.3648, 0.3843, 0.5923], ["Ta", 0.9488, 0.2666, 0.6499], ["O", 0.4123, 0.2364, 0.3245], ["Ta", 0.5897, 0.6598, 0.6439], ["Ta", 0.5524, 0.5514, 0.7734], ["Sn", 0.0319, 0.9686, 0.4562], ["O", 0.7999, 0.4339, 0.2957], ["Ta", 0.4231, 0.3043, 0.6586], ["O", 0.4083, 0.0176, 0.6967], ["Ta", 0.7725, 0.0112, 0.4005], ["O", 0.7039, 0.6802, 0.7164], ["Ta", 0.2729, 0.5066, 0.5854], ["Ta", 0.978, 0.539, 0.5693], ["O", 0.1141, 0.0513, 0.3754], ["O", 0.5931, 0.1518, 0.3019], ["Ta", 0.3621, 0.9973, 0.5958], ["O", 0.571, 0.0612, 0.6003], ["O", 0.273, 0.5715, 0.3377], ["Ta", 0.9062, 0.0282, 0.8271], ["O", 0.3785, 0.8394, 0.6185], ["Sn", 0.9897, 0.2636, 0.4928], ["O", 0.7619, 0.2896, 0.3949], ["O", 0.0958, 0.1368, 0.8039], ["O", 0.7906, 0.1133, 0.4654], ["O", 0.9961, 0.0892, 0.5077], ["O", 0.8935, 0.1887, 0.5696], ["O", 0.402, 0.8812, 0.3269], ["O", 0.3689, 0.7806, 0.8489], ["O", 0.1287, 0.3579, 0.6371], ["O", 0.6883, 0.5736, 0.8242], ["O", 0.823, 0.5441, 0.5297], ["O", 0.1808, 0.3571, 0.5258], ["O", 0.5295, 0.7357, 0.296], ["O", 0.8606, 0.9149, 0.4129], ["O", 0.8844, 0.5533, 0.4183], ["Ta", 0.5645, 0.537, 0.4232], ["O", 0.8715, 0.9963, 0.898], ["Ta", 0.207, 0.9187, 0.7142], ["O", 0.149, 0.5702, 0.5931], ["O", 0.2934, 0.7527, 0.4213], ["O", 0.3915, 0.3944, 0.7948], ["O", 0.8947, 0.3908, 0.6181], ["Ta", 0.7755, 0.6812, 0.5465], ["O", 0.7445, 0.3126, 0.7711], ["O", 0.2004, 0.9315, 0.6329], ["O", 0.5662, 0.287, 0.6837], ["O", 0.1078, 0.498, 0.8064], ["O", 0.9915, 0.3575, 0.3112], ["O", 0.889, 0.6077, 0.7434], ["O", 0.9048, 0.0809, 0.6566], ["O", 0.67, 0.2231, 0.5113], ["Sn", 0.3278, 0.7806, 0.503], ["O", 0.2302, 0.1286, 0.4713], ["Ta", 0.4253, 0.7385, 0.3575], ["O", 0.8792, 0.482, 0.8437], ["O", 0.5227, 0.9227, 0.4999], ["O", 0.0352, 0.249, 0.4153], ["O", 0.352, 0.6305, 0.5266], ["O", 0.4584, 0.4755, 0.2487], ["Ta", 0.7828, 0.2604, 0.3091], ["O", 0.6026, 0.6688, 0.5667], ["Ta", 0.5417, 0.8705, 0.809], ["Ta", 0.5803, 0.1757, 0.7464], ["O", 0.3895, 0.3706, 0.429], ["Ta", 0.6688, 0.0585, 0.5347], ["O", 0.0713, 0.6884, 0.3436], ["Ta", 0.0868, 0.6528, 0.4223], ["Ta", 0.8716, 0.7034, 0.6767], ["O", 0.2229, 0.0027, 0.7816], ["O", 0.6304, 0.8403, 0.6571], ["Ta", 0.8806, 0.6358, 0.8185], ["O", 0.513, 0.6762, 0.7951], ["O", 0.4619, 0.2084, 0.7888], ["Ta", 0.9228, 0.3577, 0.7983], ["O", 0.7115, 0.5775, 0.6239], ["Ta", 0.127, 0.3917, 0.3589], ["O", 0.112, 0.0999, 0.5967], ["O", 0.0154, 0.8632, 0.7051], ["O", 0.6646, 0.0943, 0.6984], ["O", 0.3522, 0.0576, 0.3946], ["O", 0.9337, 0.4063, 0.5041], ["O", 0.9023, 0.2048, 0.8312], ["Ta", 0.5289, 0.9244, 0.6701], ["Sn", 0.0878, 0.8791, 0.3383], ["O", 0.9528, 0.32, 0.7248], ["O", 0.3917, 0.1831, 0.5917], ["Sn", 0.246, 0.2205, 0.5424], ["O", 0.2911, 0.2024, 0.7076], ["Ta", 0.9196, 0.0069, 0.5862], ["O", 0.4014, 0.6078, 0.6403], ["O", 0.4901, 0.4823, 0.6931], ["O", 0.3026, 0.9366, 0.5256], ["O", 0.8407, 0.8205, 0.6212], ["O", 0.6157, 0.402, 0.4538], ["O", 0.5609, 0.0416, 0.8037], ["O", 0.933, 0.8513, 0.5275], ["O", 0.7328, 0.9369, 0.7939], ["O", 0.2983, 0.184, 0.8781], ["Ta", 0.2861, 0.1965, 0.8008], ["O", 0.9675, 0.6611, 0.6227], ["Ta", 0.4069, 0.0511, 0.3236], ["O", 0.2379, 0.9716, 0.2851], ["O", 0.6978, 0.656, 0.4753], ["O", 0.5938, 0.8908, 0.3944], ["O", 0.4779, 0.6363, 0.4097], ["O", 0.8092, 0.1072, 0.3356], ["O", 0.6551, 0.5563, 0.3579], ["O", 0.11, 0.6747, 0.5048], ["O", 0.2221, 0.3007, 0.34], ["Sn", 0.1967, 0.6935, 0.8123], ["O", 0.9235, 0.8479, 0.8185], ["H", 0.8879, 0.2231, 0.2244], ["H", 0.4472, 0.4076, 0.2756], ["H", 0.6041, 0.8116, 0.2778], ["H", 0.488, 0.5581, 0.2696], ["H", 0.5495, 0.8028, 0.9203], ["H", 0.0217, 0.8882, 0.8177], ["H", 0.7071, 0.9044, 0.9007], ["H", 0.372, 0.1941, 0.9011]]}, "definitions": "The barrier for holes is the channel's valence edge less the insulator's, and that for electrons is the insulator's conduction edge less the channel's. By our own rule, the glass's valence edge passes over one filled level for every 20 anions, which in oxides usually puts it 0.2 to 0.7 eV under the highest, and with nitrogen can put it further. Its conduction edge passes over up to as many empty levels that are spread over fewer than ten atoms.", "run_times": ["r²SCAN and HSE06 on the channel in our DFT code, 2 runs (3 to 12 atoms): 24 to 45 s each on 16 vCPUs (AMD EPYC, Intel Xeon).", "melt, quench and vibrations of the glass with PET-MAD, 6 runs (102 atoms): 1,442 to 3,278 s each on 4 vCPUs (AMD EPYC, Intel Xeon).", "r²SCAN relaxation of the glass in our DFT code, 6 runs (102 atoms): 139 to 567 s each on 16 vCPUs (AMD EPYC).", "levels of the glass in our DFT code, once with HSE06 and twice with dielectric-dependent PBE0, 6 runs (102 atoms): 255 to 603 s each on 16 vCPUs (AMD EPYC).", "melt and quench of the film with PET-MAD, 16 runs (131 atoms): 1,231 to 3,398 s each on 4 vCPUs (AMD EPYC, Intel Xeon).", "relaxation of the sheet on the film with PET-MAD and D3, 16 runs (167 atoms): 422 to 732 s each on 4 vCPUs (AMD EPYC).", "r²SCAN+rVV10 relaxation of the stack in our DFT code, 16 runs (167 atoms): 86 to 180 s each on 16 vCPUs (AMD EPYC, Intel Xeon)."]}